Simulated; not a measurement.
{"formula": "VP2O7", "space_group": "Fdd2", "property": "spontaneous polarisation and its reversal", "method": {"name": "r²SCAN+U (U = 1 eV on V), by the Berry phase along a path from a relaxed non-polar structure, at 0 K", "program": "The DFT code, with our own scripts for that structure, the path, the branch and the barrier", "known_error": "In our tests on 22 ferroelectric phases, the polarisation at 0 K was typically 28% from the one measured at finite temperature and usually too high, by half or more in all five with barriers under 5 meV per atom. At worst it was 6.6 times the measured one in SrBi₂Ta₂O₉ and 3.5 times in Sn₂P₂S₆, or 1.9 and 2.3 times other published values, which we took up only after seeing those misses. No measurement tests the barrier or the field."}, "notes": ["The polarisation is the change from the reference, a non-polar structure halfway to the reversed crystal, on the one branch that the Berry phase follows over 10 points of a path from there to the crystal, which are interpolated and not relaxed. It is the charge that this route carries, and one that moves other atoms, or turns whole molecules, can give another size or the opposite sign.", "The shifts of the crystal's sites run from the reference to the crystal, and are measured from the mean of the O atoms.", "The reference is the top of the path. Another route could be easier.", "The remaining notes are on the crystal's structure and ground state.", "r²SCAN+U can choose the wrong magnetic order, or give one to a crystal that really has none.", "A U can give moments to a compound with one d electron that really has none, as it does the metal SrVO₃, and VO₂, whose ions really pair."], "caution": "Some of these results are doubtful; see the notes after them.", "structure": {"cell": {"a": 15.522, "b": 15.589, "c": 4.246}, "sites": [["V", "8a", 0, 0, 0], ["P", "16b", 0.0448, 0.2055, 0.2258], ["O", "8a", 0, 0, 0.6271], ["O", "16b", 0.029, 0.1222, 0.07], ["O", "16b", 0.0292, 0.2816, 0.9807], ["O", "16b", 0.1201, 0.4721, 0.6254]], "relaxed_in": "r²SCAN+U (U = 1 eV on V)", "starting_structure": "a calculated one from the Open Quantum Materials Database"}, "values": {"spontaneous_polarisation_μC_per_cm2": 43.1, "switching_barrier_upper_bound_meV_per_atom": 76.6, "polar_well_depth_upper_bound_meV_per_atom": null, "ideal_switching_field_upper_bound_MV_per_cm": null, "its_components_along_the_axes_μC_per_cm2": {"c": -43.1}, "quanta_between_branches_μC_per_cm2": {"c": 26.5}, "shifts_along_the_polarisation_Å": {"V": 0.44, "P": 0.01, "O1": -0.1, "O2": -0.1, "O3": -0.01, "O4": 0.15}, "reference_band_gap_eV": 0.98, "reference_energy_above_the_crystal_meV_per_atom": null, "reference_structure": {"space_group": "I-42d", "cell": {"a": 11.177, "c": 3.739}, "sites": [["V", "4a", 0, 0, 0], ["P", "8d", 0.1558, 0.25, 0.125], ["O", "4b", 0, 0, 0.5], ["O", "8d", 0.6832, 0.25, 0.125], ["O", "16e", 0.0866, 0.1546, 0.9428]]}}, "ground_state": {"method": "r²SCAN+U", "program": "dft", "energy_above_hull_meV_per_atom": 28, "magnetic_order": "antiferromagnetic"}, "notes_on_the_results": {"notes": ["Relaxed with its symmetry held, the reference came out 76.6 meV per atom above the crystal. It is given with its own axes, origin and order of sites.", "The ideal field, which is too unsure to be given as a value, came out as 42.2 MV/cm, from the path's steepest slope of the energy against the polarisation, with the whole crystal turning over at once. Real crystals switch at far lower fields, by moving the walls between domains, if they don't break down first.", "The path has a gap at every point that was calculated.", "With a U this crystal's electrons have several states, which weren't searched again in the reference. That could therefore lie lower, so its energy, the well's depth and the field aren't given as values. Where a reference slides back into the crystal, it is relaxed again from a symmetric filling of the orbitals, which can leave it tens of meV per atom too high.", "The remaining notes are on the crystal's structure and ground state.", "The crystal lies 28 meV per atom above another structure of this formula, one from Alexandria in space group P-1."]}, "run_times": {"this_property": ["r²SCAN+U relaxation, 2 runs (20 atoms, spin-polarised): 13 s (81 k-points, 2 steps) and 20 s (48 k-points, 8 steps) on 16 vCPUs (AMD EPYC).", "r²SCAN+U single point (20 atoms, 160 k-points, spin-polarised): 23 s on 16 vCPUs (AMD EPYC).", "r²SCAN+U single point with band energies, 2 runs (20 atoms, 160 k-points, spin-polarised): 25 s (bands at 8 k-points) and 30 s (bands at 101 k-points) on 16 vCPUs (AMD EPYC).", "r²SCAN+U single point with Berry-phase polarisation, 11 runs (20 atoms, 7×7×7 k-mesh, spin-polarised): 2.7 to 3.7 min each on 16 vCPUs (AMD EPYC), summing to 36 min.", "Together these used 10 vCPU-hours."]}}